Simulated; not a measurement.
{"formula": "La3Ni6Zn2", "space_group": "Im-3m", "property": "Bader charges", "method": {"name": "r²SCAN, with Bader's analysis of the density", "program": "our DFT code", "known_error": "In our tests on over 100 crystals, our DFT code's and VASP's mean charges of an element differed by 0.01 e in the median, and by about 0.3 e at most, in perchlorates, where our DFT code's match a calculation with all the electrons."}, "notes": ["A Bader charge is not an oxidation state: in a salt it's usually smaller, and in an alloy it also counts how the atoms share the space.", "Our own script averages the atoms' charges, and gives any maximum of the density on a bond between two like atoms of a non-metal or metalloid to those atoms.", "Electrons between the atoms, as in an electride, count as an atom's unless the density has a maximum there."], "values": {"mean_charges_e": {"La": 1.09, "Ni": -0.48, "Zn": -0.18}, "mean_basin_volumes_Å3": {"La": 22.9, "Ni": 14.4, "Zn": 15.7}, "electrons_outside_the_atoms_per_formula_unit": 0.06}, "structure": {"cell": {"a": 9.085}, "sites": [["La", "12e", 0.298, 0, 0], ["Ni", "24h", 0, 0.3365, 0.3365], ["Zn", "8c", 0.25, 0.25, 0.25]], "relaxed_in": "r²SCAN", "starting_structure": "a calculated one from the Alexandria database"}, "ground_state": {"method": "r²SCAN", "program": "our DFT code", "energy_above_hull_meV_per_atom": 26, "magnetic_order": "none"}, "notes_on_the_results": {"notes": ["The density has maxima away from the nuclei, whose 0.06 electrons per formula unit belong to no atom."]}, "run_times": {"this_property": ["Our DFT code, r²SCAN single point with Bader charges (22 atoms, 7×7×7 k-mesh): 13 s on 16 vCPUs (AMD EPYC)."]}}